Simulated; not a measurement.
{"formula": "Cu2ZnGeTe4", "space_group": "I-4", "property": "point defect", "of": {"defect": "Zn on Cu's site", "site": ["Cu", "2a", 0, 0, 0]}, "method": {"name": "HSE06 supercell at one k-point, with the atoms held where r²SCAN+rVV10 left them after a search in PBEsol, and corrected for its size", "program": "VASP 6.6.1, with our DFT code for the band gap and the permittivities, and pydefect 0.10.1 for the correction", "known_error": "This sort of defect wasn't checked systematically, but donors' levels deeper than 0.1 eV were 0.3 eV from measured ones on average, and anion vacancies' 0.5 eV; those tests had no host whose gap r²SCAN closes."}, "notes": ["Only the nearest neighbours are listed, so longer bonds may be left out.", "The remaining notes are on the crystal's structure and ground state.", "r²SCAN+rVV10 puts Cu's and Ag's filled d levels too high, so such a compound's gap is typically 0.6 to 1.1 eV too narrow, and can close."], "caution": "Some of these results are doubtful; see the notes after them.", "structure": {"cell": {"a": 5.991, "c": 11.923}, "sites": [["Cu", "2a", 0, 0, 0], ["Cu", "2c", 0, 0.5, 0.25], ["Zn", "2b", 0, 0, 0.5], ["Ge", "2d", 0, 0.5, 0.75], ["Te", "8g", 0.239, 0.2491, 0.1236]], "relaxed_in": "r²SCAN+rVV10", "starting_structure": "a calculated one from the Materials Project"}, "values": {"host_band_gap_eV": 0.55, "stable_charges": [1, 0], "further_charges_may_be_stable": true, "transition_levels": [{"charges": "+1/0", "above_valence_band_eV": null, "below_conduction_band_eV": null}]}, "ground_state": {"method": "r²SCAN+rVV10", "program": "our DFT code", "energy_above_hull_meV_per_atom": 11, "magnetic_order": "none"}, "notes_on_the_results": {"notes": ["Charges from +1 to −1 were calculated, in a supercell of 48 atoms whose images lie 11.2 Å apart. There, at one mean-value k-point, away from Γ, VASP relaxed nine defect structures with PBEsol, and then, with r²SCAN+rVV10, the best at each charge that the defect held. A relaxation stops, often at its first step in the second functional, once it is predicted to gain under 4 meV more in the first or 8 meV in the second, and that gain is counted. One that runs out of steps may have up to 50 meV left. The size correction (after Kumagai and Oba) uses a static permittivity of 14.5 to 14.8 by axis, from our DFT code's perturbation theory with r²SCAN. That functional gives this crystal a direct gap of only 0.22 eV, so the permittivity is a rough one, from a coarse k-mesh that avoids the points of high symmetry. Of two sites it is on the one that is lowest at a charge of +1, by 0.01 eV in PBEsol. Its other charges were started only there, and on another site its levels may differ.", "VASP then ran HSE06 on two of the defect's structures and on the perfect cell, with the atoms held. Those are the states that were stable in r²SCAN or might become so, and the hybrid hasn't tested any other charge. The valence-band top is the perfect cell's highest level, moved by r²SCAN's step from its k-point to the true top, and the gap of 0.5 eV is HSE06's by our DFT code. Spin–orbit coupling is left out, and may narrow that gap by up to a few tenths of an eV.", "As the Fermi level rises through the gap, the defect's charge goes from +1 to 0. (+1/0) isn't settled: at a charge of 0, not every starting structure settled in the search for a distortion that traps its electron. It isn't known whether the defect can turn negative.", "Counting from the valence-band top, the study from r²SCAN+rVV10's energies, in the same gap, has (+1/0) not settled.", "At a charge of +1, it has 4 Te at 2.63 Å, where Cu had 4 Te at 2.54 Å.", "In HSE06 some of the charge is in a band at a charge of 0, so that state is left out.", "These further numbers aren't settled. A state at a charge of 0 isn't counted, since some of the charge is in a band. If it is counted, then by HSE06's own states, at +1 and 0, (+1/0) lies 0.30 eV inside the conduction band. The energy of so spread an electron depends on the cell. At its one k-point, the perfect crystal's lowest empty level lies 0.48 eV above the conduction-band bottom, and the electron gains up to 0.10 eV by exchange with itself.", "In r²SCAN+rVV10 the crystal's bands meet or nearly do, so its step to the valence-band top is rough."]}, "run_times": {"this_property": ["Our DFT code, r²SCAN single point, 2 runs (8 atoms): 10 s (4×4×4 k-mesh) and 24 s (432 k-points) on 4 vCPUs (AMD EPYC).", "Our DFT code, r²SCAN single point with band energies (8 atoms, 200 k-points, bands at 162 k-points): 18 s on 16 vCPUs (AMD EPYC).", "Our DFT code, r²SCAN single point with band energies, 3 runs (8 atoms): from 11 s (5×5×5 k-mesh, bands at 4 k-points) to 15 s (200 k-points, bands at 3 k-points) on 4 vCPUs (AMD EPYC), summing to 41 s.", "Our DFT code, HSE06 single point with band energies, 2 runs (8 atoms, 75 k-points, bands at 3 k-points): 68 to 72 s each on 16 vCPUs (AMD EPYC).", "Our DFT code, HSE06 single point (8 atoms, 75 k-points): 43 s on 16 vCPUs (AMD EPYC).", "Our DFT code, r²SCAN DFPT permittivity and Born charges with their ground state (8 atoms, 4×4×4 k-mesh): 3.2 min on 16 vCPUs (AMD EPYC).", "Our DFT code, r²SCAN DFPT Γ-point phonons with their ground state (8 atoms, 4×4×4 k-mesh): 11 min on 16 vCPUs (AMD EPYC).", "pydefect, finite-size charge corrections, 9 runs: 2 to 3 s each on 4 vCPUs (AMD EPYC), summing to 19 s.", "Its runs, timed or not, include those on the perfect crystal, and the semilocal search for the defect's structures."]}}